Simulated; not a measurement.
{"formula": "AmSe2I2", "space_group": "P-1", "property": "Bader charges", "method": {"name": "r²SCAN+rVV10, with Bader's analysis of the density", "program": "our DFT code", "known_error": "In our tests on over 100 crystals, our DFT code's and VASP's mean charges of an element differed by 0.01 e in the median, and by about 0.3 e at most, in perchlorates, where our DFT code's match a calculation with all the electrons."}, "notes": ["A Bader charge is not an oxidation state: in a salt it's usually smaller, and in an alloy it also counts how the atoms share the space.", "Our own script averages the atoms' charges, and gives any maximum of the density on a bond between two like atoms of a non-metal or metalloid to those atoms.", "Electrons between the atoms, as in an electride, count as an atom's unless the density has a maximum there.", "The values leave out spin–orbit coupling.", "The remaining notes are on the crystal's structure and ground state.", "Nearly all the compounds of Am from which the hull is built are copies of like elements' compounds, so a missing competing phase is likelier than usual.", "A partly filled 5f shell has several states in r²SCAN, and a calculation can end in one that is up to 0.1 eV per atom above the lowest, with another gap and another ranking of the magnetic orders. In our tests against measurement, r²SCAN bound trivalent americium too weakly, by about 0.8 eV for each Am atom, and tetravalent by 0.4. So it can make americium divalent where it really isn't.", "The ground state's moments on americium are the spins alone, without the orbital moments that spin–orbit coupling brings. In trivalent americium, the usual kind, the orbital moment cancels the spin, so americium may really have no moment.", "r²SCAN+rVV10 can give a metal moments that are too large, or that the real one lacks, and can choose the wrong order."], "caution": "The crystal's structure or ground state is in some doubt; see the notes after the results.", "values": {"mean_charges_e": {"Am": 1.63, "Se": -0.3, "I": -0.52}, "mean_basin_volumes_Å3": {"Am": 20.7, "Se": 31.3, "I": 45.6}}, "structure": {"cell": {"a": 7.629, "b": 7.665, "c": 7.968, "alpha": 86.82, "beta": 63.88, "gamma": 59.16}, "sites": [["Am", "2i", 0.1515, 0.1479, -0.0027], ["Se", "2i", 0.15, 0.956, 0.6791], ["Se", "2i", 0.2039, 0.7556, 0.1192], ["I", "2i", 0.2971, 0.4247, 0.7371], ["I", "2i", 0.3295, 0.2067, 0.2663]], "relaxed_in": "r²SCAN+rVV10", "starting_structure": "a guess, made by putting other elements into another crystal's structure, with its cell estimated from like compounds, by learned potentials and a fit to DFT's volumes"}, "ground_state": {"method": "r²SCAN+rVV10", "program": "our DFT code", "energy_above_hull_meV_per_atom": 66, "magnetic_order": "antiferromagnetic"}, "notes_on_the_results": {"notes": ["The remaining notes are on the crystal's structure and ground state.", "r²SCAN puts the filled 5f levels of americium too high and the empty ones too low, which can close a gap. Such salts are usually insulators, so the real crystal may well have a gap."]}, "run_times": {"this_property": ["Our DFT code, r²SCAN+rVV10 single point with Bader charges (20 atoms, 147 k-points, spin-polarised): 4.5 min on 16 vCPUs (Intel Xeon)."]}}